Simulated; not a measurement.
{"series": "Core levels after a step on hydroxylated wurtzite ZnO(0001), with 5.6 bridging OH per nm²: a precursor of Zr binds at O–H and loses NMe₂ as HNMe₂", "what_changes": "the rest of the precursor", "about": "These values are gathered from the members' own records, and the series may have further members that aren't given here. A pair of members is compared in the methods that have both. The methods disagree on it if two put it in opposite orders, each by more than any stated margin, and it's otherwise too close to tell if one is within that margin. Signs are counted likewise. A percentage is null where the mean size is within the margin. Agreement between methods doesn't show that they're right.", "quantities": [{"quantity": "Zr 3d5/2 binding energy from the clean face's vacuum level, in eV", "methods_and_checks": ["Plane-wave PAW DFT in VASP 6.6.1, as the difference of total energies with and without a core hole, corrected on a surface for the hole's periodic images. Each functional takes the same structure, which r²SCAN+rVV10 in our DFT code relaxed, mostly from a learned potential's proposal. Each element's binding energies are tied to one measured line, so the functionals' agreement on their size shows little, and it's their changes between members that test them. The runs have a frozen core, and on our test molecules r²SCAN's 2p shifts of Al, Si, P and S were on average 6 to 7% larger than all-electron PySCF's, by up to 0.6 eV, and some metals' were off by as large a share or more. A small shift whose initial- and final-state parts nearly cancel can be off by a larger one. A member with unlike atoms of an element gives the sort that its note names. Unless the quantity names an element, that atom can be of another element from one member to the next, as the one that binds comes first. Outside metals each face has its own zero, its vacuum level, so a change of binding energy between faces includes that of their potentials, and spectra wouldn't show it as it stands. Members can differ in their site and coverage, and their own records have the known errors."], "members": [{"member": "Zr(NMe₂)₄", "note": "3d5/2 of Zr in C6H18N3Zr, bonded to 3 N, and to 2 O of the surface; its own record has a doubt; its sort is unchecked against measurements", "r²SCAN": 183.74, "HSE06": 183.69, "PBEsol": 183.51}, {"member": "ZrCp(NMe₂)₃", "note": "3d5/2 of Zr in C9H17N2Zr, bonded to 2 N and 5 C, and to 2 O of the surface; its own record has a doubt; its sort is unchecked against measurements", "r²SCAN": 183.86, "HSE06": 183.78, "PBEsol": 183.62}], "agreement": {"margin": 0.1, "all methods": {"on_each_member's_sign": {"agree": 2, "disagree": 0}, "on_each_pair's_order": {"agree": 0, "disagree": 0, "too_close_to_tell": 1}}, "HSE06 against r²SCAN": {"on_each_member's_sign": {"agree": 2, "disagree": 0}, "on_each_pair's_order": {"agree": 0, "disagree": 0, "too_close_to_tell": 1}, "mean_difference": -0.065, "mean_absolute_difference_as_percent_of_the_mean_size": 0.0, "mean_absolute_difference_in_changes_between_members_as_percent_of_their_mean_size": 25.0}, "PBEsol against r²SCAN": {"on_each_member's_sign": {"agree": 2, "disagree": 0}, "on_each_pair's_order": {"agree": 1, "disagree": 0}, "mean_difference": -0.235, "mean_absolute_difference_as_percent_of_the_mean_size": 0.1, "mean_absolute_difference_in_changes_between_members_as_percent_of_their_mean_size": 8.3}}}, {"quantity": "N 1s binding energy from the clean face's vacuum level, in eV", "methods_and_checks": ["Plane-wave PAW DFT in VASP 6.6.1, as the difference of total energies with and without a core hole, corrected on a surface for the hole's periodic images. Each functional takes the same structure, which r²SCAN+rVV10 in our DFT code relaxed, mostly from a learned potential's proposal. Each element's binding energies are tied to one measured line, so the functionals' agreement on their size shows little, and it's their changes between members that test them. The runs have a frozen core, and on our test molecules r²SCAN's 2p shifts of Al, Si, P and S were on average 6 to 7% larger than all-electron PySCF's, by up to 0.6 eV, and some metals' were off by as large a share or more. A small shift whose initial- and final-state parts nearly cancel can be off by a larger one. A member with unlike atoms of an element gives the sort that its note names. Unless the quantity names an element, that atom can be of another element from one member to the next, as the one that binds comes first. Outside metals each face has its own zero, its vacuum level, so a change of binding energy between faces includes that of their potentials, and spectra wouldn't show it as it stands. Members can differ in their site and coverage, and their own records have the known errors."], "members": [{"member": "Zr(NMe₂)₄", "note": "1s of N in C6H18N3Zr, bonded to 2 C and Zr, and to Zn of the surface; its own record has a doubt; its sort is unchecked against measurements", "r²SCAN": 400.89, "HSE06": 400.9, "PBEsol": 401.11}, {"member": "ZrCp(NMe₂)₃", "note": "1s of N in C9H17N2Zr, bonded to 2 C and Zr, and to Zn of the surface; its own record has a doubt; its sort is unchecked against measurements", "r²SCAN": 400.95, "HSE06": 400.96, "PBEsol": 401.16}], "agreement": {"margin": 0.1, "all methods": {"on_each_member's_sign": {"agree": 2, "disagree": 0}, "on_each_pair's_order": {"agree": 0, "disagree": 0, "too_close_to_tell": 1}}, "HSE06 against r²SCAN": {"on_each_member's_sign": {"agree": 2, "disagree": 0}, "on_each_pair's_order": {"agree": 0, "disagree": 0, "too_close_to_tell": 1}, "mean_difference": 0.01, "mean_absolute_difference_as_percent_of_the_mean_size": 0.0, "mean_absolute_difference_in_changes_between_members_as_percent_of_their_mean_size": null}, "PBEsol against r²SCAN": {"on_each_member's_sign": {"agree": 2, "disagree": 0}, "on_each_pair's_order": {"agree": 0, "disagree": 0, "too_close_to_tell": 1}, "mean_difference": 0.215, "mean_absolute_difference_as_percent_of_the_mean_size": 0.1, "mean_absolute_difference_in_changes_between_members_as_percent_of_their_mean_size": null}}}, {"quantity": "C 1s binding energy from the clean face's vacuum level, in eV", "methods_and_checks": ["Plane-wave PAW DFT in VASP 6.6.1, as the difference of total energies with and without a core hole, corrected on a surface for the hole's periodic images. Each functional takes the same structure, which r²SCAN+rVV10 in our DFT code relaxed, mostly from a learned potential's proposal. Each element's binding energies are tied to one measured line, so the functionals' agreement on their size shows little, and it's their changes between members that test them. The runs have a frozen core, and on our test molecules r²SCAN's 2p shifts of Al, Si, P and S were on average 6 to 7% larger than all-electron PySCF's, by up to 0.6 eV, and some metals' were off by as large a share or more. A small shift whose initial- and final-state parts nearly cancel can be off by a larger one. A member with unlike atoms of an element gives the sort that its note names. Unless the quantity names an element, that atom can be of another element from one member to the next, as the one that binds comes first. Outside metals each face has its own zero, its vacuum level, so a change of binding energy between faces includes that of their potentials, and spectra wouldn't show it as it stands. Members can differ in their site and coverage, and their own records have the known errors."], "members": [{"member": "Zr(NMe₂)₄", "note": "1s of C in C6H18N3Zr, bonded to 3 H and N; its own record has a doubt; its sort is unchecked against measurements", "r²SCAN": 288.64, "HSE06": 288.67, "PBEsol": 288.61}, {"member": "ZrCp(NMe₂)₃", "note": "1s of C in C9H17N2Zr, bonded to 3 H and N; its own record has a doubt; its sort is unchecked against measurements", "r²SCAN": 288.22, "HSE06": 288.23, "PBEsol": 288.2}], "agreement": {"margin": 0.1, "all methods": {"on_each_member's_sign": {"agree": 2, "disagree": 0}, "on_each_pair's_order": {"agree": 1, "disagree": 0}}, "HSE06 against r²SCAN": {"on_each_member's_sign": {"agree": 2, "disagree": 0}, "on_each_pair's_order": {"agree": 1, "disagree": 0}, "mean_difference": 0.02, "mean_absolute_difference_as_percent_of_the_mean_size": 0.0, "mean_absolute_difference_in_changes_between_members_as_percent_of_their_mean_size": 4.8}, "PBEsol against r²SCAN": {"on_each_member's_sign": {"agree": 2, "disagree": 0}, "on_each_pair's_order": {"agree": 1, "disagree": 0}, "mean_difference": -0.025, "mean_absolute_difference_as_percent_of_the_mean_size": 0.0, "mean_absolute_difference_in_changes_between_members_as_percent_of_their_mean_size": 2.4}}}, {"quantity": "shift from the substrate's own line, of a surface atom that the species has changed, in eV", "methods_and_checks": ["Plane-wave PAW DFT in VASP 6.6.1, as the difference of total energies with and without a core hole, corrected on a surface for the hole's periodic images. Each functional takes the same structure, which r²SCAN+rVV10 in our DFT code relaxed, mostly from a learned potential's proposal. Each element's binding energies are tied to one measured line, so the functionals' agreement on their size shows little, and it's their changes between members that test them. The runs have a frozen core, and on our test molecules r²SCAN's 2p shifts of Al, Si, P and S were on average 6 to 7% larger than all-electron PySCF's, by up to 0.6 eV, and some metals' were off by as large a share or more. A small shift whose initial- and final-state parts nearly cancel can be off by a larger one. A member with unlike atoms of an element gives the sort that its note names. Unless the quantity names an element, that atom can be of another element from one member to the next, as the one that binds comes first. Outside metals each face has its own zero, its vacuum level, so a change of binding energy between faces includes that of their potentials, and spectra wouldn't show it as it stands. Members can differ in their site and coverage, and their own records have the known errors."], "members": [{"member": "Zr(NMe₂)₄", "note": "1s of surface O bonded to Zn, and to Zr of the species; its own record has a doubt; its sort is unchecked against measurements. Its polar slab has a field that, by a PBEsol test of one ending, lowers the top's lines against the substrate's own by roughly 0.2 eV, which can be most of a shift.", "r²SCAN": -0.74, "HSE06": -0.71, "PBEsol": -0.75}, {"member": "ZrCp(NMe₂)₃", "note": "1s of surface O bonded to Zn, and to Zr of the species; its own record has a doubt; its sort is unchecked against measurements. Its polar slab has a field that, by a PBEsol test of one ending, lowers the top's lines against the substrate's own by roughly 0.2 eV, which can be most of a shift.", "r²SCAN": -0.95, "HSE06": -0.93, "PBEsol": -0.98}], "agreement": {"margin": 0.1, "all methods": {"on_each_member's_sign": {"agree": 2, "disagree": 0}, "on_each_pair's_order": {"agree": 1, "disagree": 0}}, "HSE06 against r²SCAN": {"on_each_member's_sign": {"agree": 2, "disagree": 0}, "on_each_pair's_order": {"agree": 1, "disagree": 0}, "mean_difference": 0.025, "mean_absolute_difference_as_percent_of_the_mean_size": 3.0, "mean_absolute_difference_in_changes_between_members_as_percent_of_their_mean_size": 4.8}, "PBEsol against r²SCAN": {"on_each_member's_sign": {"agree": 2, "disagree": 0}, "on_each_pair's_order": {"agree": 1, "disagree": 0}, "mean_difference": -0.02, "mean_absolute_difference_as_percent_of_the_mean_size": 2.4, "mean_absolute_difference_in_changes_between_members_as_percent_of_their_mean_size": 9.5}}}]}